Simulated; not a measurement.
{"formula": "AgMg2GaTe4", "space_group": "I-42m", "property": "point defect", "of": {"defect": "Mg on Ag's site"}, "method": {"name": "r²SCAN+rVV10 supercell at one k-point, searched from several starting structures in PBEsol, corrected for its size, and set against HSE06's band edges", "program": "VASP 6.6.1, with our DFT code for the band edges and the permittivity, and pydefect 0.10.1 for the correction", "known_error": "This sort of defect wasn't checked systematically, but donors' levels deeper than 0.1 eV were 0.4 eV from measured ones on average, and anion vacancies' 0.6 eV; formation energies were 0.5 eV off for Schottky and Frenkel pairs, nearly all in halides, and a like calculation of neutral oxygen vacancies was 0.8 eV off."}, "notes": ["Charges from +1 to −3 were calculated, in a supercell of 48 atoms whose images lie 11.9 Å apart. There, at one mean-value k-point, away from Γ, VASP relaxed 19 defect structures with PBEsol, and then, with r²SCAN+rVV10, the best at each charge that the defect held. A relaxation stops, often at its first step in the second functional, once it is predicted to gain under 4 meV more in the first or 8 meV in the second, and that gain is counted. One that runs out of steps may have up to 50 meV left. The size correction (after Kumagai and Oba) uses a static permittivity of 8.9.", "Only the nearest neighbours are listed, so longer bonds may be left out.", "The remaining notes are on the crystal's structure and ground state.", "r²SCAN+rVV10 puts Cu's and Ag's filled d levels too high, so such a compound's gap is typically 0.6 to 1.1 eV too narrow, and can close.", "With spin–orbit coupling a gap in r²SCAN+rVV10 is usually too narrow, so it needn't be nearer the real one than the gap without."], "caution": "Some of these results are doubtful; see the notes after them.", "values": {"stable_charges": null, "transition_levels": null, "formation_energy_with_fermi_level_at_valence_band_top_eV": null, "formation_energy_with_fermi_level_in_mid_gap_eV": null}, "structure": {"cell": {"a": 6.403, "c": 12.398}, "sites": [["Ag", "2a", 0, 0, 0], ["Mg", "4d", 0, 0.5, 0.25], ["Ga", "2b", 0, 0, 0.5], ["Te", "8i", 0.2383, 0.2383, 0.3792]], "relaxed_in": "r²SCAN+rVV10", "starting_structure": "a calculated one from the Alexandria database"}, "ground_state": {"method": "r²SCAN+rVV10", "program": "our DFT code", "energy_above_hull_meV_per_atom": 15, "magnetic_order": "none"}, "notes_on_the_results": {"notes": ["The band edges are HSE06's, by our DFT code, 2.2 eV apart. Aligned by the mean electrostatic potential, HSE06's valence-band top lies 0.29 eV below r²SCAN+rVV10's, and its conduction-band bottom 0.16 eV above r²SCAN+rVV10's, whose gap is 1.73 eV with the supercell's settings. These values leave out spin–orbit coupling, which narrows the ground state's gap by 0.20 eV. Unless it is said below, a deep level stays put while those edges move, so its depth changes by that edge's shift.", "The defect's levels aren't settled, since at a charge of −3 the whole cell rearranged. Started from the same rearrangement, the perfect supercell gains nothing that matters in PBEsol, so the rearrangement is the defect's own, and reaches too far for this cell.", "The study goes on without counting those runs of the defect, so none of the numbers below is settled. That leaves no calculated state at a charge of −3, though one there may be stable. It may lie far lower, so any formation energy below may be far too high, and any charge beyond those that were calculated is a guess. As the Fermi level rises through the gap, the defect's charge goes from +1 to 0, then −1. (+1/0) lies 1.86 eV above the valence-band top and 0.32 eV below the conduction-band bottom: its electron traps itself on a single Ga (one with 4 Te neighbours), though it is at the point of spreading. That comes from the closed shell's own orbital, counted from the band edge, which avoids the self-interaction that spreads such a carrier. This level moves with that edge, so HSE06's shift is no part of its depth. In our tests an electron that spreads this far over its neighbours came out up to 1 eV deeper than in HSE06, where that charge often wasn't stable. (0/−1) lies 2.03 eV above the valence-band top and 0.15 eV below the conduction-band bottom.", "At a charge of +1, it has 4 Te at 2.80 Å, where Ag had 4 Te at 2.80 Å. At a charge of −1, it has 4 Te at 2.71 to 2.83 Å, where Ag had 4 Te at 2.80 Å, and one Ga atom has moved 2.1 Å off its site. At a charge of 0 the defect has the trapped electron. 35% of its orbital is on one Ga, with 43% in all on four Te nearby. The Ga's 4 bonds to Te, of 2.62 to 2.67 Å, lengthen by 0.13 Å.", "Formation energy, not settled: 0.35 eV with the Fermi level in mid-gap (−0.74 eV at the valence-band top and 0.98 eV at the conduction-band bottom), under the conditions of growth that favour the defect most, with chemical potentials, counted from the elements at 0 K, of −1.69 eV for Mg and 0.00 eV for Ag, in equilibrium with solid MgTe from the Materials Project, solid AgGaTe₂ from the Materials Project and solid GaTe from the Materials Project. Under the conditions that favour it least, it costs 0.21 eV more. Where the energy is below zero, the defect would form until it had moved the Fermi level. These energies put the crystal 15 meV per atom above its competing phases of other formulas, which is within the functional's error, so it is taken as level with them, which narrows the chemical potentials' range or fixes them.", "At a charge of 0 the defect can capture a hole from the valence-band top, which frees 1.86 eV. Its luminescence isn't settled, since its levels aren't, so these numbers are only for information. The atoms then move, by 3.9 amu^½ Å in mass-weighted distance, and give 0.33 eV to phonons, so the emission peaks at 1.53 eV. Of that relaxation, 0.05 eV is the correction for the cell's size, mostly for the ions' polarisation beyond it. The motion and its forces are only those within the cell. By the forces that set off that motion, the phonons' mean energy is 19 meV, and so the Huang–Rhys factor is 17. That makes the band 0.19 eV wide at half its height in the cold, and 0.31 eV at 300 K. The two states' parabolas cross 1.8 eV up, which is the classical barrier to capture without light. Any error in HSE06's gap passes into these energies.", "At a charge of −3 at least one starting structure didn't settle, or rearranged the whole cell, and is left out. At a charge of −1 the extra electrons spread widely from each of the search's usual starting structures that settled in PBEsol, whose conduction band lies too low. So four distorted starting structures were relaxed again at a k-point where that band lies 0.17 eV higher. The lowest structure that kept those electrons localised was relaxed in r²SCAN+rVV10 at the usual k-point, and kept them there too.", "These further numbers aren't settled. A state at a charge of −3 isn't counted, since the whole cell rearranged. If it is counted, then by r²SCAN+rVV10's own states, at +1, 0, −1 and −3, without the trapped one, the uncounted state at a charge of −3 misses being stable by 1.02 eV."]}, "run_times": {"this_property": ["Our DFT code, r²SCAN single point, 2 runs (8 atoms): 10 s (36 k-points) and 12 s (147 k-points) on 4 vCPUs (AMD EPYC).", "Our DFT code, r²SCAN single point with band energies, 3 runs (8 atoms): from 8 s (36 k-points, bands at 3 k-points) to 14 s (36 k-points, bands at 39 k-points) on 4 vCPUs (AMD EPYC), summing to 35 s.", "Our DFT code, HSE06 single point with band energies (8 atoms, 75 k-points, bands at 2 k-points): 93 s on 16 vCPUs (AMD EPYC).", "Our DFT code, r²SCAN DFPT Γ-point phonons, permittivity and Born charges with their ground state (8 atoms, 75 k-points, 7×7×7 k-mesh for the density and further k-points of its own for the field's response): 78 s on 16 vCPUs (AMD EPYC).", "pydefect, finite-size charge corrections, 23 runs: 2 to 4 s each on 4 vCPUs, summing to 62 s.", "Its runs, timed or not, include those on the perfect crystal, and any on an element, but not those behind its hull of competing phases."]}}